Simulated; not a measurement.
{"formula": "RbAm2F8", "space_group": "C2/m", "property": "relaxed structure and formation energy", "method": {"name": "r²SCAN", "program": "dft", "known_error": "On compounds of Pa to Cm in our tests, with or without rVV10, it missed over 50 measured formation enthalpies by 0.07 to 0.08 eV per atom and 147 volumes by 2.2% on average."}, "notes": ["DFT took every step of the relaxation. No distortion of lower symmetry was looked for, except any that an order of spins or orbitals brings, so the crystal may be unstable against one.", "The values with spin–orbit coupling rest on a further run, with no atom moved and the spins started along c. All the others leave it out. With Pa to Cm we haven't tested the coupling's effect on the formation energy against measurement, and it can differ much between functionals and between programs.", "The hull is built from a list of measured and predicted phases of these elements, in the same method. Most of those were relaxed by a learned potential and then loosely by DFT, which in a few left the potential's cell as it was.", "In our tests the cohesive energies of Th to Cm missed by up to 1 eV per atom.", "The density takes Am's mass number as 243.", "The states at the Fermi level are averaged over about 0.1 eV.", "A label such as F1 counts that element's sites, in the structure's order.", "The formation energy is relative to bcc Rb, distorted double hcp Am (antiferromagnetic in r²SCAN, unlike the real metal) and F₂ molecules.", "Our list of phases has no other structure of this formula, so none was compared.", "Nearly all the compounds of Am from which the hull is built are copies of like elements' compounds, so a missing competing phase is likelier than usual.", "A partly filled 5f shell has several states in r²SCAN, and a calculation can end in one that is up to 0.1 eV per atom above the lowest, with another gap and another ranking of the magnetic orders. In our tests against measurement, r²SCAN bound trivalent americium too weakly, by about 0.8 eV for each Am atom, and tetravalent by 0.4. So it can make americium divalent where it really isn't.", "The moments on americium are the spins alone, without the orbital moment, which opposes the spin and is usually as large or larger. The real moments on americium, and their order, may be quite different, or they may vanish.", "Americium has no stable isotope, so this crystal is radioactive.", "r²SCAN can give a metal moments that are too large, or that the real one lacks, and can choose the wrong order."], "caution": "Some of these results are doubtful; see the notes after them.", "values": {"formation_energy_eV_per_atom": -3.696, "energy_above_hull_meV_per_atom": 0, "cohesive_energy_eV_per_atom": 4.82, "band_gap_eV": 0.0, "states_at_fermi_level_per_eV_per_atom": 0.7, "unenhanced_sommerfeld_coefficient_mJ_per_K2_per_mol_of_atoms": 1.64, "density_g_per_cm3": 7.0, "volume_Å3_per_atom": 15.61, "magnetic_order": "antiferromagnetic", "kind_of_order_is_decided_in_this_method": false, "net_moment_μB_per_formula_unit": 0.0, "formation_energy_with_spin_orbit_eV_per_atom": -3.749, "band_gap_with_spin_orbit_eV": 0.0, "states_at_fermi_level_with_spin_orbit_per_eV_per_atom": 0.96, "dimensions_of_bonding": 3, "is_polar": false, "nearest_neighbours_Å": {"Am–F": 2.28, "Rb–F": 2.86}, "neighbours": {"Rb": "12 F at 2.86 to 3.14 Å [distorted RbF₁₂ cuboctahedron]", "Am": "8 F (2 at 2.28, 4 at 2.31 and 2 at 2.34 Å)", "F1": "2 Am at 2.28 Å (155° apart) and 1 Rb at 3.05 Å", "F2": "2 Am at 2.31 Å (113° apart) and 1 Rb at 2.86 Å", "F3": "2 Am at 2.31 and 2.34 Å (115° apart) and 2 Rb at 2.96 and 3.14 Å"}, "shortest_distances_of_other_pairs_Å": {"Am–Am": 3.86}, "lowest_mixture_of_other_formulas": [{"formula": "AmF3", "space_group": "P6_3cm", "share_of_atoms": 0.364, "formation_energy_eV_per_atom": -4.032, "structure_is_by_analogy": true}, {"formula": "Rb2AmF6", "space_group": "C2/c", "share_of_atoms": 0.327, "formation_energy_eV_per_atom": -3.382, "structure_is_by_analogy": true}, {"formula": "RbAm3F13", "space_group": "Pmc2_1", "share_of_atoms": 0.309, "formation_energy_eV_per_atom": -3.509, "structure_is_by_analogy": true}], "energy_above_that_mixture_meV_per_atom": -38}, "structure": {"cell": {"a": 7.121, "b": 10.96, "c": 4.44, "beta": 97.8}, "sites": [["Rb", "2a", 0, 0, 0], ["Am", "4h", 0, 0.324, 0.5], ["F", "4g", 0, 0.2783, 0], ["F", "4i", 0.3922, 0, 0.247], ["F", "8j", 0.1868, 0.1484, 0.5689]], "relaxed_in": "r²SCAN", "before_relaxation": {"source": "a guess, made by putting other elements into another crystal's structure, with its cell estimated from like compounds, by learned potentials and a fit to DFT's volumes", "left_out_as_compressed": true, "compared_with": "the relaxed cell, which is over 3% larger"}}, "notes_on_the_results": {"notes": ["Through its 8 F, Am shares edges with 3 Am, and corners with 2 Am. That count leaves out Rb.", "The relaxed crystal is itself among the listed phases, one built by analogy with a form of RbPu₂F₈.", "The magnetic order is undecided, since the lowest states are too close to rank with confidence.", "Its Fermi level lies about 0.1 eV above a gap of about 0.3 eV, with 2 electrons between them for every 22 atoms, and about 0.1 eV below a gap of about 0.5 eV, with 2 holes between them for every 22 atoms. r²SCAN puts the filled 5f levels of americium too high and the empty ones too low, which can close a gap. Such salts are usually insulators, so the real crystal may well have a gap.", "Spin–orbit coupling's change in the states at the Fermi level is so large that it may come from a sharp peak in the density of states, and is then unreliable."]}, "run_times": {"relaxation_and_ground_state": ["r²SCAN single point (11 atoms, 72 k-points, spin-polarised): 29 s on 4 vCPUs (AMD EPYC).", "r²SCAN single point, 19 runs (spin-polarised): from 13 s (11 atoms, 175 k-points, light settings) to 1.9 min (22 atoms, 270 k-points) on 16 vCPUs, summing to 15 min.", "r²SCAN relaxation (11 atoms, 288 k-points, spin-polarised, 8 steps): 2.8 min on 16 vCPUs (Intel Xeon).", "r²SCAN single point with band energies (22 atoms, 270 k-points, bands at 228 k-points, spin-polarised): 4.1 min on 16 vCPUs (Intel Xeon).", "r²SCAN single point with density of states (22 atoms, 56 k-points, 448-point k-mesh for the density of states, spin-polarised): 59 s on 16 vCPUs (Intel Xeon).", "r²SCAN+SOC single point with density of states (22 atoms, 56 k-points, 448-point k-mesh for the density of states): 21 min on 16 vCPUs (Intel Xeon).", "Together these used 12 vCPU-hours."]}}